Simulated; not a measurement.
{"material": "amorphous ZrO₂ on monolayer MoS₂", "family": "amorphous insulators on monolayer channels", "design": {"channel": "MoS2", "host": "Zr", "guest": null, "share": 0.4, "nitrogen": 0}, "what": "band alignment of amorphous ZrO₂ and monolayer MoS₂, as the mean of 16 stacks", "method": "A stack is periodic, with one perfect trigonal prismatic sheet of 12 formula units between the two faces of a film of the insulator. The film was melted and quenched alone by the learned potential PET-MAD, with every mass set to 25 u, and four hydrogens on each face, which extra anions balance (two H₂O in an oxide). Restraints kept it within 21 Å, the anions apart, and each hydrogen on an anion near its face. That potential, with D3's dispersion, laid the sheet on the film and set the stack's height. Then r²SCAN+rVV10 relaxed its atoms for up to about eight steps at Γ, and r²SCAN at one other k-point lined up the sheet and the film's middle by the potentials at their atoms. The insulator's edges are medians over 6 cells of the glass alone, which PET-MAD quenched and r²SCAN relaxed. They are from PBE0 with 1/ε∞ of exact exchange, in one snapshot of PET-MAD's zero-point and 300 K vibrations. The sheet is cut from the 2H crystal, as r²SCAN+rVV10 relaxes that. Its edges are the free sheet's in HSE06, each moved as spin–orbit coupling moves r²SCAN's. The code is our DFT code, but for the crystal, the spin–orbit shifts and the glass's ε∞, which are VASP's. The optical permittivity is from r²SCAN in VASP.", "check_against_measurements": {"summary": "This method failed its check, against 20 barriers for holes by photoemission on MoS₂ and WS₂ of one or more layers. A change of insulator was 1.31 eV off (root mean square), where 0.5 was allowed and predicting no change gives 1.28. The values were 1.0 eV off, and the worst, one each of TiO₂ and ZnO, 2.5 eV. Three changes of channel on silica were 0.95 eV off, against 0.57. Six conduction edges by internal photoemission were from 0.4 eV too low to 1.4 eV too high. These figures are from before hydrogen was tethered to the anions in the melt. The channel's gap, which the barrier for electrons subtracts, is unchecked, as are the density, the permittivity and the bonds.", "properties": {}}, "caveats": ["The barriers rest on the dipoles of the film's faces, which the potential and the assumed amount of hydrogen set, and the standard errors leave that out. The potential feels no long-range field, and nothing keeps a film unpolarised. So a stack's barriers are for the film's middle, between faces whose own can differ by 2 eV. An insulator that is grown on a sheet may meet it quite differently, and its screening of the sheet's gap isn't included.", "A stack has a gap if r²SCAN gives it over 0.3 eV at its one k-point. The others are averaged in, and the mean is unsound if they are the majority.", "By our own rule, a cell is partly crystallised if its cations' strongest Bragg peak is over half a perfect crystal's. Glassy ones have 0.15 to 0.4 of it, and some lie between.", "The hybrid's gaps of these glasses can miss those of real films by about 2 eV either way. Silica's is 9.9 eV against a measured 8.9 (Afanas'ev and Stesmans, 2000).", "The quick quench leaves defects in some films, such as molecules of water, or silicon with under four anions."], "against_photoemission": "In this design's mean, the barrier for holes is 1.17 eV below one group's measured value. In this design's estimate for four sheets, against channels of more than one layer, the barrier for holes is 0.57 eV above one group's measured value. Those two groups' measurements conflict by about 1.7 eV, once the calculated change with thickness is allowed for.", "percent_of_stacks_with_a_gap": 100.0, "channel_gap_ev": 2.088, "values": {"electron_barrier_ev": 1.768, "hole_barrier_ev": 1.591, "insulator_gap_ev": 5.448, "density_g_cm3": 5.262, "optical_permittivity": 4.525}, "standard_errors_of_sampling": {"electron_barrier_ev": 0.079, "hole_barrier_ev": 0.077, "insulator_gap_ev": 0.046, "density_g_cm3": 0.034, "optical_permittivity": 0.04}, "standard_deviation_between_stacks_ev": 0.289, "with_the_glass_edges_from": {"r2scan": {"electron_barrier_ev": 1.342, "hole_barrier_ev": 0.83}, "hse06": {"electron_barrier_ev": 1.703, "hole_barrier_ev": 1.541}, "dielectric_dependent_pbe0_at_rest": {"electron_barrier_ev": 1.98, "hole_barrier_ev": 1.771}}, "partly_crystallised_but_counted_with_the_rest": {"stacks": "1 of 16", "cells_of_the_glass": "0 of 6"}, "estimate_for_four_sheets": {"how": "No such stack was calculated. Four free sheets' edges are placed by the potentials at their outermost sheet's atoms, in the monolayer's line-up. They are from a 6×6 k-mesh, which can widen the gap by about 0.1 eV.", "electron_barrier_ev": 1.776, "hole_barrier_ev": 2.131, "channel_gap_ev": 1.541}, "definitions": "The barrier for holes is the channel's valence edge less the insulator's, and that for electrons is the insulator's conduction edge less the channel's. By our own rule, the glass's valence edge passes over one filled level for every 20 anions, which in oxides usually puts it 0.2 to 0.7 eV under the highest, and with nitrogen can put it further. Its conduction edge passes over up to as many empty levels that are spread over fewer than ten atoms.", "run_times": ["r²SCAN and HSE06 on the channel in our DFT code, 2 runs (3 to 12 atoms): 8 to 30 s each on 16 vCPUs (AMD EPYC, Intel Xeon).", "melt, quench and vibrations of the glass with PET-MAD, 6 runs (99 atoms): 888 to 1,535 s each on 4 vCPUs (AMD EPYC, Intel Xeon).", "r²SCAN relaxation of the glass in our DFT code, 6 runs (99 atoms): 70 to 394 s each on 16 vCPUs (AMD EPYC, Intel Xeon).", "levels of the glass in our DFT code, once with HSE06 and twice with dielectric-dependent PBE0, 6 runs (99 atoms): 195 to 486 s each on 16 vCPUs (AMD EPYC, Intel Xeon).", "melt and quench of the film with PET-MAD, 16 runs (123 atoms): 1,994 to 2,267 s each on 4 vCPUs (AMD EPYC).", "relaxation of the sheet on the film with PET-MAD and D3, 16 runs (159 atoms): 341 to 618 s each on 4 vCPUs (AMD EPYC).", "r²SCAN+rVV10 relaxation of the stack in our DFT code, 16 runs (159 atoms): 67 to 252 s each on 16 vCPUs (AMD EPYC, Intel Xeon)."]}